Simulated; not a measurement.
{"formula": "Ag2FeO4", "space_group": "Fddd", "property": "orbital make-up of the electronic states", "method": {"name": "r²SCAN+U (U = 2.5 eV on Fe), with Löwdin's projections of the states", "program": "our DFT code", "known_error": "In our tests on eleven compounds of Cr to Ni, VASP's U, which acts on other orbitals than our DFT code's, gave the d states 1 to 9 points more of the valence edge, in one made the lowest empty state another band's, and moved the d states' centre up by up to 0.4 eV and the anion's p down by up to 0.6 in the five where those were compared, while another choice of orbitals often changes a share by 10 to 60% of itself."}, "notes": ["Our DFT code projects the states on free atoms' orbitals, made orthogonal by Löwdin's method, and our own script averages over energy, so counts and shares are approximate.", "A shell's centre is the mean energy of the middle 80% of its filled states, over all its element's atoms, and its marks are the means around their 10% and 90% points. Its count includes its share of the bonds, so a formally empty shell has one too.", "What a shell has below the lowest energy that is counted, as in the 2s bands of N, O and F, is left out, so its count can be short.", "Energies are from the Fermi level, and states are counted down to −12 eV. A shell may have gaps between its marks, so its centre is a mean and needn't be a level. Weight in a distant band can pull a mark far out, and the centre too.", "The U lowers the filled states of the shell that it acts on and raises the empty ones, so these figures depend on its size.", "Densities of states are of both spins, and are converged to about 5%, except beside narrow peaks and in dips. Those at the Fermi level are averaged over about 0.1 eV, so beside a steep edge they take in its tail.", "The rest of the states lies in shells that aren't named, such as most elements' outer s, or in no orbital, as between the atoms. Most metals' empty p shells aren't projected on, so their neighbours' counts and shares take in part of that weight.", "The remaining notes are on the crystal's structure and ground state.", "r²SCAN+U can choose the wrong magnetic order, or give one to a crystal that really has none."], "caution": "The crystal's structure or ground state is in some doubt; see the notes after the results.", "structure": {"origin_choice": 2, "cell": {"a": 6.029, "b": 10.735, "c": 11.449}, "sites": [["Ag", "16f", 0.125, 0.4853, 0.125], ["Fe", "8a", 0.125, 0.125, 0.125], ["O", "32h", 0.0547, 0.2591, 0.4504]], "relaxed_in": "r²SCAN+U (U = 2.5 eV on Fe)", "starting_structure": "a calculated one from the Open Quantum Materials Database"}, "values": {"filled_shells": {"Ag 4d": {"electrons_per_atom": 9.3, "centre_eV": -3.87, "lower_mark_eV": -6.0, "upper_mark_eV": -1.6}, "Fe 3d": {"electrons_per_atom": 5.7, "centre_eV": -5.59, "lower_mark_eV": -7.1, "upper_mark_eV": -1.7}, "O 2p": {"electrons_per_atom": 5.0, "centre_eV": -3.32, "lower_mark_eV": -6.3, "upper_mark_eV": -0.9}}, "states_at_the_fermi_level_per_eV_per_atom": 0.21, "mean_states_per_eV_per_atom_in_ranges_from_the_fermi_level": {"−1.5 to 0 eV": 0.66, "−0.3 to 0 eV": 0.23, "0 to 0.3 eV": 0.29, "0 to 1.5 eV": 0.28}, "shares_at_the_fermi_level_percent": {"O 2p": 50, "Ag 4d": 35, "Fe 3d": 10, "the rest": 5}, "states_at_the_fermi_level_per_eV_per_atom_of_its_element": {"Ag 4d": 0.25, "Fe 3d": 0.15, "O 2p": 0.18}}, "ground_state": {"method": "r²SCAN+U", "program": "our DFT code", "energy_above_hull_meV_per_atom": 156, "magnetic_order": "ferromagnetic"}, "notes_on_the_results": {"notes": ["Within 1.5 eV of the Fermi level the density of states, per eV and atom and averaged over about 0.1 eV, is highest (1.05) at −1.40 eV. Within 1.5 eV of the Fermi level it is lowest (0.16) at the upper end of that range.", "The remaining notes are on the crystal's structure and ground state.", "The electrons with a U may settle in several states, and this is the lowest that a search found in this cell.", "The crystal comes out as a metal with its U, which suits insulators: a U favours moments, and an order of charges or orbitals that would open a gap can be missed."]}, "run_times": {"this_property": ["Our DFT code, r²SCAN+U single point with density of states (14 atoms, 8×8×8 k-mesh, 14×14×14 k-mesh for the density of states, spin-polarised): 1.8 min on 16 vCPUs (AMD EPYC)."]}}